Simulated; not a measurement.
{"formula": "CdGa4As4Se", "space_group": "R3m", "property": "band gap", "method": {"name": "HSE06, without phonons or spin–orbit coupling, but for the values that name the coupling", "program": "dft", "known_error": "In our tests on 150 semiconductors to which it gave 1 to 4 eV, HSE06 missed the measured gap by 0.3 eV on average, and was up to about 1 eV too narrow in ionic ones."}, "notes": ["The change that spin–orbit coupling makes to the gap is from HSE06 made self-consistent with it.", "In our tests on 16 gaps under 4 eV, HSE06 with the coupling was 0.2 eV narrower than measured on average, and it can be 1 eV narrower in an ionic crystal."], "values": {"band_gap_eV": 1.12, "gap_type": "direct", "valence_top_at": "Γ", "conduction_bottom_at": "Γ", "least_direct_gap_eV": 1.12, "band_gap_with_spin_orbit_eV": 1.0, "least_direct_gap_with_spin_orbit_eV": 1.0}, "structure": {"cell": {"a": 4.042, "c": 50.446}, "sites": [["Cd", "3a", 0, 0, 0], ["Ga", "3a", 0, 0, 0.1964], ["Ga", "3a", 0, 0, 0.4004], ["Ga", "3a", 0, 0, 0.5941], ["Ga", "3a", 0, 0, 0.7984], ["As", "3a", 0, 0, 0.0513], ["As", "3a", 0, 0, 0.2453], ["As", "3a", 0, 0, 0.4493], ["As", "3a", 0, 0, 0.8473], ["Se", "3a", 0, 0, 0.6422]], "relaxed_in": "r²SCAN", "starting_structure": "a calculated one from the Materials Project"}, "ground_state": {"method": "r²SCAN", "program": "dft", "energy_above_hull_meV_per_atom": 24, "band_gap_eV": 0.75, "magnetic_order": "none"}, "run_times": {"this_property": ["HSE06 single point with band energies, 2 runs (10 atoms, bands at 1 k-point): 65 s (64 k-points) and 86 s (100 k-points) on 16 vCPUs.", "r²SCAN+SOC single point with band energies (10 atoms, 64 k-points, with a search for the band edges): 2.5 min on 16 vCPUs (AMD EPYC).", "HSE06+SOC single point (10 atoms, 64 k-points): 6.7 min on 16 vCPUs (Intel Xeon).", "Together these used 3.1 vCPU-hours."]}}